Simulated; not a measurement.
{"formula": "Ta3P", "space_group": "P4_2/n", "property": "surface energy and work function", "of": {"face": "(1 1 0)", "termination": "Ta, with 2 Ta at 0.34 Å beneath it as cut"}, "method": {"name": "r²SCAN on a slab", "program": "dft", "known_error": "In our r²SCAN tests, work functions were 0.2 eV too low on average and up to 0.7 (37 faces of 16 crystals), and five elements' mean surface energies within 21% of measurement; compounds' are untested."}, "notes": ["The surface stress is rough: in our test on one face of a metal, it went from 0.8 to 1.9 N/m with the mesh and the thickness.", "The cut breaks 38.7 Ta–Ta (2.85 to 3.41 Å) and 16.6 Ta–P (2.56 to 3.13 Å) bonds per nm², for the two new faces together.", "The slab is bare and stoichiometric. A learned potential (PET-OMat) chose its cut and starting positions, from which r²SCAN relaxed it. A reconstruction may have been missed, and no other thickness was tried.", "The values leave out spin–orbit coupling."], "structure": {"origin_choice": 2, "cell": {"a": 10.165, "c": 5.027}, "sites": [["Ta", "8g", 0.0442, 0.5536, 0.2459], ["Ta", "8g", 0.1045, 0.2452, 0.0063], ["Ta", "8g", 0.1552, 0.6596, 0.7405], ["P", "8g", 0.0425, 0.2397, 0.5083]], "relaxed_in": "r²SCAN", "starting_structure": "a measured one from the Crystallography Open Database", "slab": {"atoms": 64, "thickness_A": 14.4, "surface_cell": {"a": 5.03, "b": 14.38, "gamma": 90.0}}}, "values": {"surface_energy_J_per_m2": 2.23, "work_function_eV": 3.49, "tensile_surface_stress_averaged_over_directions_N_per_m": 1.1, "outer_atoms_move_out_from_slab_middle_A": {"Ta": -0.21}}, "ground_state": {"method": "r²SCAN", "program": "dft", "energy_above_hull_meV_per_atom": 0, "magnetic_order": "none"}, "run_times": {"this_property": ["The learned potential PET-OMat, first guess at the structure, which DFT may not use (32 atoms): 12 s on 4 vCPUs (AMD EPYC).", "The learned potential PET-OMat, screening and relaxations of candidate slabs, 4 runs: from 32 s (at most 112 atoms, 1 face) to 1.7 min (at most 181 atoms, 4 faces) on 16 vCPUs (Intel Xeon), summing to 4.5 min.", "r²SCAN relaxation in a fixed cell, 4 runs (cell with vacuum): from 1.9 min (64 atoms, 24 k-points, 8 steps) to 4.7 min (96 atoms, 16 k-points, 8 steps) on 16 vCPUs (AMD EPYC), summing to 12 min.", "r²SCAN single point, 7 runs: from 42 s (32 atoms, 468 k-points) to 3.1 min (96 atoms, 36 k-points, cell with vacuum) on 16 vCPUs (AMD EPYC), summing to 12 min.", "Together these used 7.7 vCPU-hours.", "These runs were for 4 cuts of its faces together."]}}